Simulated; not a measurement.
{"formula": "Li2GeO3", "space_group": "Cmc2_1", "property": "the electronic permittivity and Born charges in a chosen functional, on the same structure", "method": {"name": "the electrons' response, starting from the crystal as relaxed in r²SCAN", "program": "our DFT code", "settings": {"functional": "r2scan"}, "run_in": "r²SCAN", "as_run": ["Our DFT code calculated the response to a field by perturbation theory in r²SCAN, on the structure from r²SCAN."], "by_quantity": ["birefringence: r²SCAN, on the structure from r²SCAN, of the electrons alone, at long wavelengths; in size", "electronic permittivity: r²SCAN, on the structure from r²SCAN", "refractive index: r²SCAN, on the structure from r²SCAN, of the electrons alone, at long wavelengths"], "in_general": "Perturbation theory in the chosen functional, with no U, gives the electrons' response to a uniform field, with local fields and exchange and correlation. The structure and magnetic order stay the ground state's, so a difference between functionals is the electrons' alone. Against about 20 crystals' measurements, the mean permittivity in PBEsol was typically 10% high, in r²SCAN 4% high and in HSE06 2% off, more at narrow gaps. Our DFT code, or in a repeat VASP, gives the permittivity and the Born charges, and our own scripts impose the crystal's symmetry and the charges' sum rule, and take square roots for the indices."}, "notes": ["Our DFT code calculated the response to a field by perturbation theory in r²SCAN, on the structure from r²SCAN."], "values": {"electronic_permittivity_in_r²SCAN": 2.86, "refractive_index_in_r²SCAN": 1.691, "birefringence_in_r²SCAN": 0.035}, "structure": {"cell": {"a": 9.583, "b": 5.449, "c": 4.852}, "sites": [["Li", "8b", 0.1755, 0.158, 0], ["Ge", "4a", 0, 0.3209, 0.4912], ["O", "4a", 0, 0.3654, 0.862], ["O", "8b", 0.1532, 0.1814, 0.3973]], "relaxed_in": "r²SCAN", "starting_structure": "a measured one from the Crystallography Open Database"}, "notes_on_the_results": {"notes": ["Electronic permittivity ε∞, with the ions held: 2.82 along a, 2.82 along b and 2.94 along c, with a mean of 2.86. Well below the gap and above the vibrations, the mean gives a refractive index of 1.691, and the birefringence is 0.035.", "Born charges in e, as means over directions: Li +1.04, Ge +3.05 (principal values +2.78, +3.02 and +3.35), O1 −1.83 (principal values −2.75, −1.57 and −1.18), O2 −1.64 (principal values −2.01, −1.47 and −1.44)."]}, "run_times": {"this_calculation": ["Our DFT code, r²SCAN single point (12 atoms, 96 k-points): 19 s on 4 vCPUs (Intel Xeon).", "Our DFT code, r²SCAN DFPT permittivity and Born charges with their ground state (12 atoms, 96 k-points): 31 s on 16 vCPUs (Intel Xeon).", "Together these used 9.5 vCPU-minutes."]}}